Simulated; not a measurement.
{"formula": "Hf3Ge2P", "space_group": "Immm", "property": "electric field gradients and quadrupole couplings", "method": {"name": "r²SCAN", "program": "dft", "known_error": "In our tests on 74 crystals, 83 quadrupole couplings of various elements lay typically 10% from the measured ones, and within 25% four times in five, though small ones can be far off."}, "notes": ["The gradients are for atoms at rest. Vzz is the tensor's principal value of largest size. A coupling is the size of eQVzz/h, for the isotope's tabulated quadrupole moment Q (Stone, IAEA, INDC(NDS)-0833, 2021). A site's number counts its element's sites in the structure's order.", "Spin–orbit coupling is left out, which can move the gradients at and beside Hf. In our tests it moved some heavy elements' by next to nothing, and Bi's in Bi₂Se₃ by over half."], "caution": "Some of these results are doubtful; see the notes after them.", "values": {"sites": {"Hf1": {"Vzz_1e21_V_per_m2": 6.08, "asymmetry": 0.18, "isotope": "177Hf", "quadrupole_coupling_size_MHz": 495, "highest_NQR_line_MHz": 106}, "Hf2": {"Vzz_1e21_V_per_m2": -1.77, "asymmetry": 0.34, "isotope": "177Hf", "quadrupole_coupling_size_MHz": 144, "highest_NQR_line_MHz": 30.5}, "Ge": {"Vzz_1e21_V_per_m2": 0.44, "asymmetry": 0.67, "Vzz_axis": "along b (towards a neighbouring Hf)", "isotope": "73Ge", "quadrupole_coupling_size_MHz": 2.09, "highest_NQR_line_MHz": 0.335}, "P": {"Vzz_1e21_V_per_m2": -0.35, "asymmetry": 0.56}}}, "structure": {"cell": {"a": 3.78, "b": 5.351, "c": 11.367}, "sites": [["Hf", "2a", 0, 0, 0], ["Hf", "4i", 0, 0, 0.3394], ["Ge", "4j", 0.5, 0, 0.1685], ["P", "2d", 0.5, 0, 0.5]], "relaxed_in": "r²SCAN", "starting_structure": "a calculated one from the Alexandria database"}, "ground_state": {"method": "r²SCAN", "program": "dft", "energy_above_hull_meV_per_atom": 16, "magnetic_order": "none"}, "notes_on_the_results": {"notes": ["At Ge, a coarser mesh of k-points changes the gradient by 5%.", "By Löwdin's projections, Ge's p orbital along the axis of Vzz holds 1.07 electrons, and the two across it 1.08 each on average. These counts move charge from anions to cations, so they compare only between sites with like neighbours, and to about 0.03 electron. In our tests an imbalance of under 0.2 electron followed the gradient poorly.", "At Hf1, Hf2 and P, a coarser mesh of k-points may change the gradient by up to a quarter, or by 0.04 × 10²¹ V/m² where it is small."]}, "run_times": {"this_property": ["r²SCAN single point with electric field gradients (6 atoms, 3,645 k-points): 26 s on 16 vCPUs (AMD EPYC).", "r²SCAN single point with electric field gradients (6 atoms, 1,536 k-points): 37 s on 4 vCPUs (AMD EPYC).", "r²SCAN single point (6 atoms, 960 k-points): 35 s on 4 vCPUs (AMD EPYC).", "Together these used 12 vCPU-minutes."]}}